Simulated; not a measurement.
{"formula": "C6H10EuN3O11P2", "space_group": "C2/c", "property": "magnetic ground state among collinear orders", "method": {"name": "r²SCAN+rVV10", "program": "dft", "known_error": "On compounds whose moments are Eu's in our tests, it told rightly whether a magnet has a net moment or is an antiferromagnet in 40 of 65, gave a net moment to 25 of the 51 antiferromagnets, and gave moments to all 6 that have no magnetic order. Its competing phases and elements may have used any of our builds. Put on one zero, their energies agreed within 0.13 meV per atom in nine of ten, but about one magnetic run in fifty ended in another state."}, "notes": ["The moments are spins alone, and a site's is that within a sphere whose radius is about 0.4 of its atom's shortest bond.", "r²SCAN puts Eu's filled 4f levels too high, which narrows the gap of a compound of divalent Eu or closes it, and its volume can be 5% too small. It also binds trivalent Eu too weakly, by about 0.6 eV for each Eu atom beyond its usual error, in our test against measurement.", "Beside the open 4f shell of trivalent Ce, Eu or Yb, the gap in r²SCAN+rVV10 usually opens at the 4f levels, and was 4 to 8 times too narrow in our tests on five oxides."], "caution": "Some of these results are doubtful; see the notes after them.", "values": {"magnetic_order": "antiferromagnetic", "kind_of_order_is_decided_in_this_method": true, "net_moment_μB_per_formula_unit": 0.0, "site_moments_μB": {"Eu": [5.93, -5.93]}, "list_of_orders": [{"order": "the ground state's order (spins opposed in half of the Eu–Eu pairs at 5.76 Å and none at 7.48 Å)", "energy_meV_per_magnetic_atom": -7.0}, {"order": "spins opposed in none of the Eu–Eu pairs at 5.76 Å and half at 7.48 Å", "energy_meV_per_magnetic_atom": -7.0}, {"order": "spins opposed in half of the Eu–Eu pairs at 5.76 Å and all at 7.48 Å", "energy_meV_per_magnetic_atom": -6.9}, {"order": "spins opposed in all of the Eu–Eu pairs at 5.76 Å and half at 7.48 Å", "energy_meV_per_magnetic_atom": -6.9}, {"order": "parallel spins", "energy_meV_per_magnetic_atom": 0}]}, "structure": {"cell": {"a": 13.621, "b": 10.702, "c": 9.959, "beta": 108.31}, "sites": [["Eu", "4e", 0, 0.1346, 0.25], ["C", "8f", 0.1416, 0.2377, 0.9236], ["C", "8f", 0.1796, 0.2555, 0.697], ["C", "8f", 0.1815, 0.2365, 0.0815], ["P", "8f", 0.1549, 0.0999, 0.6197], ["O", "4e", 0, 0.5371, 0.25], ["O", "8f", 0.0649, 0.3609, 0.3462], ["O", "8f", 0.0772, 0.0354, 0.6741], ["O", "8f", 0.1166, 0.2244, 0.1447], ["O", "8f", 0.1294, 0.1144, 0.4618], ["O", "8f", 0.2386, 0.4723, 0.3188], ["N", "4e", 0, 0.4223, 0.25], ["N", "8f", 0.2182, 0.2507, 0.8511], ["H", "8f", 0.0871, 0.3157, 0.8932], ["H", "8f", 0.0976, 0.1513, 0.89], ["H", "8f", 0.1084, 0.3103, 0.6644], ["H", "8f", 0.1822, 0.4353, 0.3476], ["H", "8f", 0.2364, 0.3027, 0.6583]], "relaxed_in": "r²SCAN+rVV10", "starting_structure": "a measured one from the Crystallography Open Database"}, "ground_state": {"method": "r²SCAN+rVV10", "program": "dft", "energy_above_hull_meV_per_atom": 301}, "notes_on_the_results": {"notes": ["By their coarse meshes of k-points, the list's energies can be several meV off.", "Its Eu has a moment of about 6 μB, which marks it as trivalent, or nearly so. The real trivalent ion has no moment in its ground state, since its orbital moment, which is left out here, cancels its spin. r²SCAN+rVV10 also puts its one empty majority-spin 4f level at or just above the Fermi level, which closes any real gap or makes it far too narrow.", "Spins are opposed in half of the Eu–Eu pairs at 5.75 Å and in none at 7.48 Å. The spins form (1 1 −1) layers 1.6 to 5.3 Å apart, two up and two down.", "This is the lowest state found from nine collinear starts. The list's distances and energies, per Eu, are from rougher runs with fewer k-points, on the structure relaxed from parallel spins. With the two compared states relaxed and with the full k-points, this state lies 9.8 meV per Eu below parallel spins. The list leaves out further states, from +0.1 up.", "In its magnetic order, a distortion strains the crystal by up to 0.6% and shifts atoms by up to 0.05 Å, which is averaged out in the structure that is given. Before that averaging, Eu has 8 O at 2.29 to 2.67 Å."]}}